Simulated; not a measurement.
{"material": "MgPd3", "space_group": "I4/mmm (139)", "method": "Plane-wave PAW DFT in our DFT code, on a perfect, fully ordered crystal, which may really be disordered, or stable only at another pressure or temperature. The main method, r²SCAN, relaxed it at 0 K within its space group, and searched its primitive cell for a lower electronic or magnetic state. Its Fermi surface is in r²SCAN, PBEsol, LAK (the meta-GGA of Lebeda, Aschebrock and Kümmel), HSE06 and r²SCAN with spin–orbit coupling, all from that structure and any moments, with no further search. Spin–orbit coupling is left out unless it's named. The interpolated bands were cut into sheets at a row of energies, for a thermal mean at 295 K, and Chambers's formula was summed over the electrons' semiclassical orbits on them, without magnetic breakdown. Except in any section on phonons, the scattering isn't calculated. Every state is assumed to have either the same mean free path λ or the same relaxation time, whose size then cancels from the weak-field Hall coefficient. In r²SCAN, PBEsol, LAK, HSE06 and r²SCAN with spin–orbit coupling the sheets are the program's coarser ones, since the run with the usual ones failed. The Hall tensors for assumed scattering in r²SCAN, PBEsol, LAK, HSE06 and r²SCAN with spin–orbit coupling, at 295 K, and any bands' parts of them, come instead from further runs, in which our own code summed the weak-field limit of Chambers's formula over the sheets' triangles, with no orbits. Those sheets were cut at the usual accuracy.", "definitions": "The Hall tensor R is that of E = (R B) × J, and is negative for electrons. Its mean is a third of its trace. The Hall density is 1/|eR|, from that mean, and counts the carriers only for a single round pocket. ρλ is the resistivity times an equal path, and its mean is that of the mean conductivity. The Hall mobility is the size of the mean R over the mean resistivity, so in an anisotropic metal it mixes directions. It's left out where the anisotropy is extreme, or puts it above the mobility for every choice of axes. The ballistic conductance is per area of the named plane. x lies along a, y in the plane of a and b, and z at right angles to both.", "tests": "Our tests, as shares of a Hall tensor's largest component (or of 0.5e-10 m³/C, if that is more), for assumed scattering: in the main method, finer meshes and sheets moved about 4,000 metals' tensors at 0 K by a median 0.3%, about one in 100 by over 10%, and the worst by 56%. Our own sum over the triangles stands in for the orbits where the usual sheets failed, where ρλ differs over tenfold between directions, or where the tensors at 0 and 295 K lie very far apart. In PBEsol, VASP with BoltzTraP2 repeated 131 cells of up to 8 atoms within a median 2.5% for equal paths and 5% for equal times, though a tenth were over about 20% off, and the worst 73%. The finer settings moved the mean transverse magnetoresistance at 100 T nm by a median 0.3% of itself and up to 20%, where it's over 0.001%. HSE06's k-mesh is twice as coarse as the others', and neither it nor the phonons' meshes were tested.", "lab_check": "Our Hall coefficients missed their lab check, which was fixed beforehand for equal paths. In 15 nonmagnetic compounds at room temperature, two of them silicides and none an aluminide, the main method's differed from the measured ones by a median 59%, with one sign wrong, and 5 of 14 elements' signs were wrong too. For equal times the compounds' differed by 57%, with no sign wrong. With the phonons' own scattering they differed by 39%, with no sign wrong, in the 14 that gave a value. Most of the measurements are of films or were read off figures, and three doubtful ones were left out. Other studies of three of our worst misses, which we looked for only afterwards, differ from those used by up to tenfold and lie nearer to ours, so these figures may overstate our errors up to twofold.", "series": ["The Mg–Pd system: Hall coefficients", "Crystals in I4/mmm with 2+2+2 Pd and 2 X in the primitive cell: Hall coefficients"], "doubts": ["Some of these results are doubtful; see the notes after them."], "with_the_phonons'_scattering": "Its phonons weren't calculated, so its stability is unchecked too.", "Hall_coefficient_at_295_K_for_assumed_scattering_1e-10_m3_C": {"r²SCAN": {"equal_mean_free_paths": {"field along a": 1.29, "field along c": -0.71, "mean": 0.624}, "equal_relaxation_times": {"field along a": -3.0, "field along c": -3.21, "mean": -3.07}}, "PBEsol": {"equal_mean_free_paths": {"field along a": 1.77, "field along c": -0.743, "mean": 0.935}, "equal_relaxation_times": {"field along a": -2.46, "field along c": -2.87, "mean": -2.6}}, "LAK": {"equal_mean_free_paths": {"field along a": 0.914, "field along c": -0.405, "mean": 0.474}, "equal_relaxation_times": {"field along a": -3.09, "field along c": -3.26, "mean": -3.15}}, "HSE06": {"equal_mean_free_paths": {"field along a": 0.309, "field along c": 0.304, "mean": 0.307}, "equal_relaxation_times": {"field along a": -3.12, "field along c": -3.12, "mean": -3.12}}, "r²SCAN with spin–orbit coupling": {"equal_mean_free_paths": {"field along a": 1.13, "field along c": -0.854, "mean": 0.47}, "equal_relaxation_times": {"field along a": -2.61, "field along c": -3.0, "mean": -2.75}}}, "its_mean_for_equal_paths": {"sign": "All 5 methods with a value have it positive, though they share that assumption.", "range_across_methods_1e-10_m3_C": 0.628, "as_percent_of_their_mean_size": 110.0, "equal_times_give_the_opposite_sign_in": ["r²SCAN", "PBEsol", "LAK", "HSE06", "r²SCAN with spin–orbit coupling"]}, "by_band_in_r²SCAN_for_equal_paths": {"about": "The bands near the Fermi level, upwards in energy, but for those with next to no part. Two that a screw axis sticks together on a face of the zone count as one.", "bands": [{"percent_of_the_conductivity": 0.1, "part_of_the_mean_Hall_coefficient_1e-10_m3_C": 0.069}, {"percent_of_the_conductivity": 1.7, "part_of_the_mean_Hall_coefficient_1e-10_m3_C": 0.309}, {"percent_of_the_conductivity": 10.8, "part_of_the_mean_Hall_coefficient_1e-10_m3_C": 0.932}, {"percent_of_the_conductivity": 43.5, "part_of_the_mean_Hall_coefficient_1e-10_m3_C": 1.49}, {"percent_of_the_conductivity": 43.8, "part_of_the_mean_Hall_coefficient_1e-10_m3_C": -2.18}]}, "magnetoresistance": {"about": "The rise of the resistivity in a field, in % and to no finer than 0.001, for equal paths. It depends only on the field times the path. A mean is over fields and currents along x, y and z. These values have no lab check.", "transverse_mean": {"r²SCAN": {"100 T nm": 2.6, "1000 T nm": 56.0}, "PBEsol": {"100 T nm": 2.7, "1000 T nm": 59.0}, "LAK": {"100 T nm": 2.6, "1000 T nm": 55.0}, "HSE06": {"100 T nm": 2.5, "1000 T nm": 53.0}, "r²SCAN with spin–orbit coupling": {"100 T nm": 2.2, "1000 T nm": 53.0}}, "longitudinal_mean": {"r²SCAN": {"100 T nm": 1.1, "1000 T nm": 18.0}, "PBEsol": {"100 T nm": 1.2, "1000 T nm": 19.0}, "LAK": {"100 T nm": 1.0, "1000 T nm": 17.0}, "HSE06": {"100 T nm": 0.92, "1000 T nm": 15.0}, "r²SCAN with spin–orbit coupling": {"100 T nm": 0.8, "1000 T nm": 16.0}}, "in_r²SCAN_at_100_T_nm": {"field along x": {"current along x": 0.8, "current along y": 2.0, "current along z": 3.5}, "field along y": {"current along x": 2.0, "current along y": 0.8, "current along z": 3.5}, "field along z": {"current along x": 2.1, "current along y": 2.1, "current along z": 1.7}}}, "Fermi_surface": {"r²SCAN": {"rho_lambda_1e-16_ohm_m2": {"along a": 11.1, "along c": 20.3, "mean": 13.1}, "mean_speed_1e5_m_s": 4.98, "ballistic_conductance_1e15_S_m2": {"(001)": 0.398, "(100)": 0.627, "(110)": 0.635, "(101)": 0.62, "(111)": 0.63}}, "PBEsol": {"rho_lambda_1e-16_ohm_m2": {"along a": 10.5, "along c": 20.7, "mean": 12.6}, "mean_speed_1e5_m_s": 4.36, "ballistic_conductance_1e15_S_m2": {"(001)": 0.395, "(100)": 0.657, "(110)": 0.661, "(101)": 0.649, "(111)": 0.657}}, "LAK": {"rho_lambda_1e-16_ohm_m2": {"along a": 11.5, "along c": 19.8, "mean": 13.4}, "mean_speed_1e5_m_s": 5.33, "ballistic_conductance_1e15_S_m2": {"(001)": 0.405, "(100)": 0.608, "(110)": 0.616, "(101)": 0.602, "(111)": 0.611}}, "HSE06": {"rho_lambda_1e-16_ohm_m2": {"along a": 12.0, "along c": 20.9, "mean": 14.0}, "mean_speed_1e5_m_s": 6.74, "ballistic_conductance_1e15_S_m2": {"(001)": 0.386, "(100)": 0.584, "(110)": 0.589, "(101)": 0.579, "(111)": 0.584}}, "r²SCAN with spin–orbit coupling": {"rho_lambda_1e-16_ohm_m2": {"along a": 11.5, "along c": 22.0, "mean": 13.6}, "mean_speed_1e5_m_s": 4.62, "ballistic_conductance_1e15_S_m2": {"(001)": 0.372, "(100)": 0.605, "(110)": 0.61, "(101)": 0.598, "(111)": 0.606}}}, "at_0_K": {"Hall_coefficient_1e-10_m3_C": {"r²SCAN": {"equal_mean_free_paths": {"field along a": 2.85, "field along c": -0.522, "mean": 1.72}, "equal_relaxation_times": {"field along a": -2.65, "field along c": -3.17, "mean": -2.82}}}, "largest_change_of_a_component_with_finer_meshes_and_sheets_in_r²SCAN": {"equal_mean_free_paths": {"1e-10_m3_C": 0.003, "percent_of_the_largest_component": 0.1}, "equal_relaxation_times": {"1e-10_m3_C": 0.005, "percent_of_the_largest_component": 0.2}}}, "copper_calculated_likewise": {"Hall_coefficient_at_295_K_1e-10_m3_C": {"with_the_phonons'_scattering": {"r²SCAN": -0.399, "PBEsol": -0.389, "RPBE": -0.477}, "equal_mean_free_paths": {"r²SCAN": -0.357, "PBEsol": -0.358, "LAK": -0.35, "HSE06": -0.375}, "equal_relaxation_times": {"r²SCAN": -0.452, "PBEsol": -0.453, "LAK": -0.444, "HSE06": -0.472}}, "transverse_magnetoresistance_at_100_T_nm_percent": {"r²SCAN": 0.027, "PBEsol": 0.027, "LAK": 0.027, "HSE06": 0.028}}, "structure_in_r²SCAN": {"conventional_cell": {"lengths_A": [3.9295, 3.9295, 15.742], "angles_deg": [90.0, 90.0, 90.0]}, "primitive_vectors_A": [[-1.9648, 1.9648, 7.871], [1.9648, -1.9648, 7.871], [1.9648, 1.9648, -7.871]], "fractional_sites": [["Mg", 0.1235, 0.1235, 0.0], ["Mg", 0.8765, 0.8765, 0.0], ["Pd", 0.5, 0.0, 0.5], ["Pd", 0.0, 0.5, 0.5], ["Pd", 0.75, 0.25, 0.5], ["Pd", 0.25, 0.75, 0.5], ["Pd", 0.3745, 0.3745, 0.0], ["Pd", 0.6255, 0.6255, 0.0]]}, "notes_on_the_results": {"doubts": ["In HSE06 the program warned of a possible lower state, with a gap or unpaired spins, though true metals can get that warning too. None was searched for.", "The mean Hall coefficient's sign depends on the scattering: r²SCAN's for equal paths is the opposite of that for equal times, and so may be wrong.", "In r²SCAN its bands' parts of the mean Hall coefficient for equal paths nearly cancel, so unequal scattering could change even its sign."]}, "run_times": ["r²SCAN relaxation of the crystal, with a search for lower electronic states, in our DFT code (8 atoms): 920 s on 32 vCPUs (Intel Xeon).", "r²SCAN Fermi sheets at 295 K, with their orbits in a magnetic field, in our DFT code, in which at least one calculation stopped for want of memory: 85 s on 16 vCPUs (Intel Xeon).", "r²SCAN Fermi sheets at 295 K, with their orbits in a magnetic field, in our DFT code (8 atoms): 150 s on 16 vCPUs (Intel Xeon).", "r²SCAN Fermi sheets at 0 K, with their orbits in a magnetic field, in our DFT code, 2 runs (8 atoms): 85 to 181 s each on 16 vCPUs (Intel Xeon).", "PBEsol Fermi sheets at 295 K, with their orbits in a magnetic field, in our DFT code, in which at least one calculation stopped for want of memory: 150 s on 16 vCPUs (Intel Xeon).", "PBEsol Fermi sheets at 295 K, with their orbits in a magnetic field, in our DFT code (8 atoms): 135 s on 16 vCPUs (Intel Xeon).", "LAK Fermi sheets at 295 K, with their orbits in a magnetic field, in our DFT code, in which at least one calculation stopped for want of memory: 82 s on 16 vCPUs (AMD EPYC).", "LAK Fermi sheets at 295 K, with their orbits in a magnetic field, in our DFT code (8 atoms): 228 s on 16 vCPUs (Intel Xeon).", "HSE06 Fermi sheets at 295 K, with their orbits in a magnetic field, in our DFT code, in which at least one calculation stopped for want of memory: 128 s on 16 vCPUs (AMD EPYC).", "HSE06 Fermi sheets at 295 K, with their orbits in a magnetic field, in our DFT code (8 atoms): 112 s on 16 vCPUs (AMD EPYC).", "r²SCAN with spin–orbit coupling Fermi sheets at 295 K, with their orbits in a magnetic field, in our DFT code, in which at least one calculation stopped for want of memory: 258 s on 16 vCPUs (AMD EPYC).", "r²SCAN with spin–orbit coupling Fermi sheets at 295 K, with their orbits in a magnetic field, in our DFT code (8 atoms): 211 s on 16 vCPUs (Intel Xeon).", "r²SCAN Fermi sheets at 295 K, for the sum over their triangles, in our DFT code (8 atoms): 2,285 s on 16 vCPUs (Intel Xeon).", "PBEsol Fermi sheets at 295 K, for the sum over their triangles, in our DFT code (8 atoms): 2,109 s on 16 vCPUs (Intel Xeon).", "LAK Fermi sheets at 295 K, for the sum over their triangles, in our DFT code (8 atoms): 3,065 s on 16 vCPUs (Intel Xeon).", "HSE06 Fermi sheets at 295 K, for the sum over their triangles, in our DFT code (8 atoms): 986 s on 16 vCPUs (AMD EPYC).", "r²SCAN with spin–orbit coupling Fermi sheets at 295 K, for the sum over their triangles, in our DFT code, in which at least one calculation stopped for want of memory: 220 s on 16 vCPUs (Intel Xeon).", "r²SCAN with spin–orbit coupling Fermi sheets at 295 K, for the sum over their triangles, in our DFT code (8 atoms): 1,449 s on 32 vCPUs (Intel Xeon)."]}